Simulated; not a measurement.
{"formula": "Sr3Al2N4", "space_group": "Pnna", "property": "infrared spectrum", "method": {"name": "r²SCAN, from the harmonic vibrations at Γ and the Born charges", "program": "dft", "known_error": "In our tests of r²SCAN on 200 measured infrared and Raman lines of 41 crystals, half of the frequencies were within 1.6% and nine in ten within 7%, soft ones worst, but no intensity was compared with a measurement."}, "notes": ["By symmetry, the optical modes are 12Ag + 13B1g + 15B2g + 14B3g, seen in Raman spectra alone; 12B1u + 14B2u + 13B3u, seen in infrared spectra alone; and 12Au, seen in neither.", "Only a few kinds of bond are examined in naming a mode's motion, so it may also stretch others.", "The lines are at their harmonic, transverse frequencies. Stability away from Γ wasn't calculated. Intensities are areas, averaged over directions and for a mole of the formula as it's written. A relative one has the largest as 100, and is null where symmetry forbids the line. Brackets give the direction of the field that is absorbed. Only the main shares of the kinetic energy are given.", "The remaining notes are on the crystal's structure and ground state.", "The gap in r²SCAN is typically 20 to 30% too narrow, by our tests."], "caution": "The crystal's structure or ground state is in some doubt; see the notes after the results.", "structure": {"cell": {"a": 5.908, "b": 9.981, "c": 9.565}, "sites": [["Sr", "4c", 0.25, 0, 0.0949], ["Sr", "8e", 0.1167, 0.1551, 0.4151], ["Al", "4c", 0.25, 0, 0.77], ["Al", "4d", 0.6697, 0.25, 0.25], ["N", "8e", 0.0205, 0.0973, 0.6703], ["N", "8e", 0.132, 0.646, 0.6283]], "relaxed_in": "r²SCAN", "starting_structure": "a calculated one from the Materials Project"}, "values": {"infrared_active_lines": 39, "strongest_line_cm-1": 545, "its_intensity_km_per_mol": 1769, "total_intensity_km_per_mol": 8382, "highest_polar_longitudinal_frequency_cm-1": 758, "lines": [{"frequency_cm-1": 40, "symmetry": "B2g", "relative_intensity": null, "raman_active": true, "kinetic_energy": "Sr 88%"}, {"frequency_cm-1": 46, "symmetry": "B2u (∥ b)", "relative_intensity": 4, "raman_active": false, "kinetic_energy": "Sr 65%, N 22%"}, {"frequency_cm-1": 67, "symmetry": "Au", "relative_intensity": null, "raman_active": false, "kinetic_energy": "Sr 89%"}, {"frequency_cm-1": 68, "symmetry": "B3u (∥ a)", "relative_intensity": 0, "raman_active": false, "kinetic_energy": "Sr 99%"}, {"frequency_cm-1": 74, "symmetry": "B2u (∥ b)", "relative_intensity": 1, "raman_active": false, "kinetic_energy": "Sr 80%, N 15%"}, {"frequency_cm-1": 83, "symmetry": "B3g", "relative_intensity": null, "raman_active": true, "kinetic_energy": "Sr 98%"}, {"frequency_cm-1": 93, "symmetry": "B2g", "relative_intensity": null, "raman_active": true, "kinetic_energy": "Sr 81%"}, {"frequency_cm-1": 94, "symmetry": "Ag", "relative_intensity": null, "raman_active": true, "kinetic_energy": "Sr 96%"}, {"frequency_cm-1": 99, "symmetry": "B3g", "relative_intensity": null, "raman_active": true, "kinetic_energy": "Sr 88%"}, {"frequency_cm-1": 101, "symmetry": "B2u (∥ b)", "relative_intensity": 3, "raman_active": false, "kinetic_energy": "Sr 92%"}, {"frequency_cm-1": 103, "symmetry": "B2g", "relative_intensity": null, "raman_active": true, "kinetic_energy": "Sr 67%, Al 18%, N 15%"}, {"frequency_cm-1": 107, "symmetry": "B1g", "relative_intensity": null, "raman_active": true, "kinetic_energy": "Sr 98%"}, {"frequency_cm-1": 107, "symmetry": "B3u (∥ a)", "relative_intensity": 4, "raman_active": false, "kinetic_energy": "Sr 96%"}, {"frequency_cm-1": 108, "symmetry": "B1u (∥ c)", "relative_intensity": 3, "raman_active": false, "kinetic_energy": "Sr 97%"}, {"frequency_cm-1": 109, "symmetry": "Ag", "relative_intensity": null, "raman_active": true, "kinetic_energy": "Sr 86%"}, {"frequency_cm-1": 120, "symmetry": "B3u (∥ a)", "relative_intensity": 4, "raman_active": false, "kinetic_energy": "Sr 93%"}, {"frequency_cm-1": 125, "symmetry": "B1g", "relative_intensity": null, "raman_active": true, "kinetic_energy": "Sr 96%"}, {"frequency_cm-1": 126, "symmetry": "B3g", "relative_intensity": null, "raman_active": true, "kinetic_energy": "Sr 70%, N 16%"}, {"frequency_cm-1": 127, "symmetry": "Au", "relative_intensity": null, "raman_active": false, "kinetic_energy": "Sr 98%"}, {"frequency_cm-1": 130, "symmetry": "B1u (∥ c)", "relative_intensity": 0, "raman_active": false, "kinetic_energy": "Sr 91%"}, {"frequency_cm-1": 132, "symmetry": "B2u (∥ b)", "relative_intensity": 9, "raman_active": false, "kinetic_energy": "Sr 50%, N 34%, Al 16%"}, {"frequency_cm-1": 145, "symmetry": "B2g", "relative_intensity": null, "raman_active": true, "kinetic_energy": "Sr 68%, Al 16%, N 16%"}, {"frequency_cm-1": 146, "symmetry": "B3g", "relative_intensity": null, "raman_active": true, "kinetic_energy": "Sr 96%"}, {"frequency_cm-1": 150, "symmetry": "B2u (∥ b)", "relative_intensity": 1, "raman_active": false, "kinetic_energy": "Sr 89%"}, {"frequency_cm-1": 152, "symmetry": "B2g", "relative_intensity": null, "raman_active": true, "kinetic_energy": "Sr 71%, N 18%"}, {"frequency_cm-1": 154, "symmetry": "B1g", "relative_intensity": null, "raman_active": true, "kinetic_energy": "Sr 98%"}, {"frequency_cm-1": 160, "symmetry": "Ag", "relative_intensity": null, "raman_active": true, "kinetic_energy": "Sr 90%"}, {"frequency_cm-1": 165, "symmetry": "Au", "relative_intensity": null, "raman_active": false, "kinetic_energy": "Sr 94%"}, {"frequency_cm-1": 165, "symmetry": "B1g", "relative_intensity": null, "raman_active": true, "kinetic_energy": "Sr 85%"}, {"frequency_cm-1": 166, "symmetry": "B3u (∥ a)", "relative_intensity": 0, "raman_active": false, "kinetic_energy": "Sr 97%"}, {"frequency_cm-1": 167, "symmetry": "B3g", "relative_intensity": null, "raman_active": true, "kinetic_energy": "Sr 91%"}, {"frequency_cm-1": 174, "symmetry": "B2g", "relative_intensity": null, "raman_active": true, "kinetic_energy": "Sr 80%, N 18%"}, {"frequency_cm-1": 176, "symmetry": "Ag", "relative_intensity": null, "raman_active": true, "kinetic_energy": "Sr 90%"}, {"frequency_cm-1": 184, "symmetry": "Au", "relative_intensity": null, "raman_active": false, "kinetic_energy": "Sr 84%"}, {"frequency_cm-1": 193, "symmetry": "B1u (∥ c)", "relative_intensity": 0, "raman_active": false, "kinetic_energy": "Sr 98%"}, {"frequency_cm-1": 195, "symmetry": "B1u (∥ c)", "relative_intensity": 43, "raman_active": false, "kinetic_energy": "N 45%, Sr 32%, Al 23%"}, {"frequency_cm-1": 211, "symmetry": "B2g", "relative_intensity": null, "raman_active": true, "kinetic_energy": "N 56%, Sr 23%, Al 21%"}, {"frequency_cm-1": 211, "symmetry": "Ag", "relative_intensity": null, "raman_active": true, "kinetic_energy": "N 52%, Sr 25%, Al 23%"}, {"frequency_cm-1": 214, "symmetry": "B3u (∥ a)", "relative_intensity": 38, "raman_active": false, "kinetic_energy": "N 39%, Sr 36%, Al 26%"}, {"frequency_cm-1": 214, "symmetry": "B2u (∥ b)", "relative_intensity": 0, "raman_active": false, "kinetic_energy": "N 52%, Sr 31%, Al 17%"}, {"frequency_cm-1": 216, "symmetry": "B1g", "relative_intensity": null, "raman_active": true, "kinetic_energy": "N 50%, Al 38%"}, {"frequency_cm-1": 219, "symmetry": "Au", "relative_intensity": null, "raman_active": false, "kinetic_energy": "N 61%, Al 20%, Sr 19%"}, {"frequency_cm-1": 220, "symmetry": "B2u (∥ b)", "relative_intensity": 4, "raman_active": false, "kinetic_energy": "N 70%, Al 16%"}, {"frequency_cm-1": 223, "symmetry": "B3g", "relative_intensity": null, "raman_active": true, "kinetic_energy": "Sr 43%, N 39%, Al 18%"}, {"frequency_cm-1": 250, "symmetry": "B2g", "relative_intensity": null, "raman_active": true, "kinetic_energy": "N 70%, Al 16%"}, {"frequency_cm-1": 272, "symmetry": "B3u (∥ a)", "relative_intensity": 0, "raman_active": false, "kinetic_energy": "N 97%"}, {"frequency_cm-1": 292, "symmetry": "B1g", "relative_intensity": null, "raman_active": true, "kinetic_energy": "N 78%, Al 16%"}, {"frequency_cm-1": 297, "symmetry": "Ag", "relative_intensity": null, "raman_active": true, "kinetic_energy": "Al 52%, N 38%"}, {"frequency_cm-1": 297, "symmetry": "Au", "relative_intensity": null, "raman_active": false, "kinetic_energy": "Al 52%, N 39%"}, {"frequency_cm-1": 298, "symmetry": "B2u (∥ b)", "relative_intensity": 2, "raman_active": false, "kinetic_energy": "Al 48%, N 45%"}, {"frequency_cm-1": 312, "symmetry": "B2g", "relative_intensity": null, "raman_active": true, "kinetic_energy": "Al 50%, N 45%"}, {"frequency_cm-1": 316, "symmetry": "B3g", "relative_intensity": null, "raman_active": true, "kinetic_energy": "N 89%"}, {"frequency_cm-1": 318, "symmetry": "B1u (∥ c)", "relative_intensity": 0, "raman_active": false, "kinetic_energy": "N 64%, Al 30%"}, {"frequency_cm-1": 335, "symmetry": "Ag", "relative_intensity": null, "raman_active": true, "kinetic_energy": "N 95%"}, {"frequency_cm-1": 343, "symmetry": "B3u (∥ a)", "relative_intensity": 3, "raman_active": false, "kinetic_energy": "Al 82%, N 17%"}, {"frequency_cm-1": 345, "symmetry": "B3g", "relative_intensity": null, "raman_active": true, "kinetic_energy": "Al 82%, N 17%"}, {"frequency_cm-1": 348, "symmetry": "B1g", "relative_intensity": null, "raman_active": true, "kinetic_energy": "Al 77%, N 21%"}, {"frequency_cm-1": 352, "symmetry": "B1u (∥ c)", "relative_intensity": 3, "raman_active": false, "kinetic_energy": "Al 60%, N 39%"}, {"frequency_cm-1": 368, "symmetry": "B1u (∥ c)", "relative_intensity": 0, "raman_active": false, "kinetic_energy": "N 54%, Al 45%"}, {"frequency_cm-1": 373, "symmetry": "B1g", "relative_intensity": null, "raman_active": true, "kinetic_energy": "Al 52%, N 47%"}, {"frequency_cm-1": 379, "symmetry": "B3u (∥ a)", "relative_intensity": 1, "raman_active": false, "kinetic_energy": "N 54%, Al 44%"}, {"frequency_cm-1": 380, "symmetry": "B3g", "relative_intensity": null, "raman_active": true, "kinetic_energy": "N 63%, Al 35%"}, {"frequency_cm-1": 397, "symmetry": "B1g", "relative_intensity": null, "raman_active": true, "kinetic_energy": "N 84%, Al 15%"}, {"frequency_cm-1": 406, "symmetry": "Au", "relative_intensity": null, "raman_active": false, "kinetic_energy": "N 92%"}, {"frequency_cm-1": 406, "symmetry": "B3g", "relative_intensity": null, "raman_active": true, "kinetic_energy": "N 73%, Al 25%"}, {"frequency_cm-1": 421, "symmetry": "B3u (∥ a)", "relative_intensity": 1, "raman_active": false, "kinetic_energy": "N 73%, Al 26%"}, {"frequency_cm-1": 428, "symmetry": "B1u (∥ c)", "relative_intensity": 2, "raman_active": false, "kinetic_energy": "N 83%, Al 15%"}, {"frequency_cm-1": 428, "symmetry": "B2g", "relative_intensity": null, "raman_active": true, "kinetic_energy": "Al 57%, N 41%"}, {"frequency_cm-1": 432, "symmetry": "B2u (∥ b)", "relative_intensity": 0, "raman_active": false, "kinetic_energy": "Al 64%, N 35%"}, {"frequency_cm-1": 433, "symmetry": "Au", "relative_intensity": null, "raman_active": false, "kinetic_energy": "Al 59%, N 41%"}, {"frequency_cm-1": 435, "symmetry": "Ag", "relative_intensity": null, "raman_active": true, "kinetic_energy": "Al 59%, N 40%"}, {"frequency_cm-1": 503, "symmetry": "B2u (∥ b)", "relative_intensity": 20, "raman_active": false, "kinetic_energy": "N 73%, Al 26%", "motion": "stretches Al–N"}, {"frequency_cm-1": 505, "symmetry": "B2g", "relative_intensity": null, "raman_active": true, "kinetic_energy": "N 75%, Al 25%", "motion": "stretches Al–N"}, {"frequency_cm-1": 508, "symmetry": "B1u (∥ c)", "relative_intensity": 10, "raman_active": false, "kinetic_energy": "N 82%, Al 18%", "motion": "stretches Al–N"}, {"frequency_cm-1": 517, "symmetry": "Au", "relative_intensity": null, "raman_active": false, "kinetic_energy": "N 87%", "motion": "stretches Al–N"}, {"frequency_cm-1": 521, "symmetry": "B3u (∥ a)", "relative_intensity": 13, "raman_active": false, "kinetic_energy": "N 77%, Al 22%", "motion": "stretches Al–N"}, {"frequency_cm-1": 523, "symmetry": "B3g", "relative_intensity": null, "raman_active": true, "kinetic_energy": "N 80%, Al 20%", "motion": "stretches Al–N"}, {"frequency_cm-1": 526, "symmetry": "Ag", "relative_intensity": null, "raman_active": true, "kinetic_energy": "N 93%", "motion": "stretches Al–N"}, {"frequency_cm-1": 526, "symmetry": "B1g", "relative_intensity": null, "raman_active": true, "kinetic_energy": "N 83%, Al 17%", "motion": "stretches Al–N"}, {"frequency_cm-1": 539, "symmetry": "B2g", "relative_intensity": null, "raman_active": true, "kinetic_energy": "N 64%, Al 36%", "motion": "stretches Al–N"}, {"frequency_cm-1": 545, "symmetry": "B2u (∥ b)", "relative_intensity": 100, "raman_active": false, "kinetic_energy": "N 63%, Al 37%", "motion": "stretches Al–N"}, {"frequency_cm-1": 569, "symmetry": "B2g", "relative_intensity": null, "raman_active": true, "kinetic_energy": "N 52%, Al 48%"}, {"frequency_cm-1": 571, "symmetry": "B2u (∥ b)", "relative_intensity": 15, "raman_active": false, "kinetic_energy": "N 52%, Al 48%"}, {"frequency_cm-1": 574, "symmetry": "Au", "relative_intensity": null, "raman_active": false, "kinetic_energy": "N 87%", "motion": "stretches Al–N"}, {"frequency_cm-1": 581, "symmetry": "B1u (∥ c)", "relative_intensity": 51, "raman_active": false, "kinetic_energy": "N 54%, Al 45%", "motion": "stretches Al–N"}, {"frequency_cm-1": 596, "symmetry": "Ag", "relative_intensity": null, "raman_active": true, "kinetic_energy": "N 93%", "motion": "stretches Al–N"}, {"frequency_cm-1": 600, "symmetry": "B3u (∥ a)", "relative_intensity": 74, "raman_active": false, "kinetic_energy": "N 61%, Al 39%", "motion": "stretches Al–N"}, {"frequency_cm-1": 604, "symmetry": "B3g", "relative_intensity": null, "raman_active": true, "kinetic_energy": "N 56%, Al 43%", "motion": "stretches Al–N"}, {"frequency_cm-1": 607, "symmetry": "Au", "relative_intensity": null, "raman_active": false, "kinetic_energy": "N 74%, Al 26%", "motion": "stretches Al–N"}, {"frequency_cm-1": 611, "symmetry": "Ag", "relative_intensity": null, "raman_active": true, "kinetic_energy": "N 66%, Al 34%", "motion": "stretches Al–N"}, {"frequency_cm-1": 621, "symmetry": "B2g", "relative_intensity": null, "raman_active": true, "kinetic_energy": "N 54%, Al 46%", "motion": "stretches Al–N"}, {"frequency_cm-1": 636, "symmetry": "B1u (∥ c)", "relative_intensity": 20, "raman_active": false, "kinetic_energy": "N 66%, Al 34%", "motion": "stretches Al–N"}, {"frequency_cm-1": 636, "symmetry": "B3u (∥ a)", "relative_intensity": 6, "raman_active": false, "kinetic_energy": "N 97%", "motion": "stretches Al–N"}, {"frequency_cm-1": 640, "symmetry": "B3g", "relative_intensity": null, "raman_active": true, "kinetic_energy": "N 95%", "motion": "stretches Al–N"}, {"frequency_cm-1": 640, "symmetry": "B1g", "relative_intensity": null, "raman_active": true, "kinetic_energy": "N 72%, Al 28%", "motion": "stretches Al–N"}, {"frequency_cm-1": 645, "symmetry": "B2u (∥ b)", "relative_intensity": 13, "raman_active": false, "kinetic_energy": "N 60%, Al 40%", "motion": "stretches Al–N"}, {"frequency_cm-1": 677, "symmetry": "B1g", "relative_intensity": null, "raman_active": true, "kinetic_energy": "N 81%, Al 19%", "motion": "stretches Al–N"}, {"frequency_cm-1": 683, "symmetry": "Ag", "relative_intensity": null, "raman_active": true, "kinetic_energy": "N 99%", "motion": "stretches Al–N"}, {"frequency_cm-1": 684, "symmetry": "Au", "relative_intensity": null, "raman_active": false, "kinetic_energy": "N 99%", "motion": "stretches Al–N"}, {"frequency_cm-1": 685, "symmetry": "B3g", "relative_intensity": null, "raman_active": true, "kinetic_energy": "N 56%, Al 44%", "motion": "stretches Al–N"}, {"frequency_cm-1": 692, "symmetry": "B1u (∥ c)", "relative_intensity": 4, "raman_active": false, "kinetic_energy": "N 86%", "motion": "stretches Al–N"}, {"frequency_cm-1": 692, "symmetry": "B2g", "relative_intensity": null, "raman_active": true, "kinetic_energy": "N 57%, Al 43%", "motion": "stretches Al–N"}, {"frequency_cm-1": 694, "symmetry": "B2u (∥ b)", "relative_intensity": 18, "raman_active": false, "kinetic_energy": "N 55%, Al 44%", "motion": "stretches Al–N"}, {"frequency_cm-1": 728, "symmetry": "B3u (∥ a)", "relative_intensity": 2, "raman_active": false, "kinetic_energy": "N 58%, Al 41%", "motion": "stretches Al–N"}, {"frequency_cm-1": 729, "symmetry": "B1g", "relative_intensity": null, "raman_active": true, "kinetic_energy": "N 69%, Al 31%", "motion": "stretches Al–N"}]}, "ground_state": {"method": "r²SCAN", "program": "dft", "energy_above_hull_meV_per_atom": 0, "magnetic_order": "none"}, "notes_on_the_results": {"notes": ["The Born charges, as means over directions and each element's atoms, are 2.41 for Sr, 2.05 for Al and −2.83 for N. A line's dipole needn't follow from the mean Born charges, since their principal values run from 1.56 to 2.82 for Al.", "The remaining notes are on the crystal's structure and ground state.", "Learned potentials relaxed some other structures of this formula and put them higher, and DFT didn't calculate them, so one may still be lower."]}, "run_times": {"this_property": ["r²SCAN DFPT Γ-point phonons, permittivity and Born charges with their ground state (36 atoms, 24 k-points, further k-points of its own for the field's response): 2.9 min on 16 vCPUs (AMD EPYC).", "r²SCAN DFPT Γ-point phonons with their ground state (36 atoms, 120 k-points): 5.6 min on 16 vCPUs (AMD EPYC).", "Together these used 2.3 vCPU-hours."]}}